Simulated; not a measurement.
{"formula": "KI2", "space_group": "I4/mmm", "property": "relaxed structure and formation energy", "method": {"name": "r²SCAN+rVV10", "program": "our DFT code"}, "notes": ["The values with spin–orbit coupling rest on a further run, with no atom moved. All the others leave it out. In our tests on six compounds, our DFT code and VASP differed by 0.01 eV per atom on average in the coupling's effect on the formation energy.", "The hull is built from a list of measured and predicted phases of these elements, in the same method. Most of those were relaxed by a learned potential and then loosely by DFT, which in a few left the potential's cell as it was.", "A label such as I1 counts that element's sites, in the structure's order.", "The formation energy is relative to bcc K and solid I₂.", "The gap of a halide in r²SCAN+rVV10 is typically 25 to 35% too narrow, by our tests.", "With spin–orbit coupling a gap in r²SCAN+rVV10 is usually too narrow, so it needn't be nearer the real one than the gap without."], "structure": {"cell": {"a": 4.65, "c": 24.275}, "sites": [["K", "4e", 0, 0, 0.1464], ["I", "4e", 0, 0, 0.3059], ["I", "4e", 0, 0, 0.4407]], "relaxed_in": "r²SCAN+rVV10", "before_relaxation": {"source": "a calculated one, made by putting other elements into a structure from the Materials Project or the Crystallography Open Database and relaxing it with the learned potential PET-OMat", "space_group": "I4/mmm", "cell": {"a": 4.904, "c": 24.886}, "sites": [["K", "4e", 0, 0, 0.1557], ["I", "4e", 0, 0, 0.3091], ["I", "4e", 0, 0, 0.4426]]}}, "values": {"formation_energy_eV_per_atom": -1.104, "energy_above_hull_meV_per_atom": 38, "cohesive_energy_eV_per_atom": 2.38, "band_gap_eV": 1.62, "gap_is_direct": false, "least_direct_gap_eV": 1.72, "density_g_per_cm3": 3.71, "volume_Å3_per_atom": 43.74, "magnetic_order": "none", "formation_energy_with_spin_orbit_eV_per_atom": -1.092, "band_gap_with_spin_orbit_eV": 1.45, "least_direct_gap_with_spin_orbit_eV": 1.45, "dimensions_of_bonding": 3, "is_polar": false, "nearest_neighbours_Å": {"I–I": 2.88, "K–I": 3.49}, "neighbours": {"K": "9 I (4 at 3.49, 1 at 3.87 and 4 at 3.91 Å)", "I1": "1 I at 3.27 Å and 5 K (4 at 3.49 and 1 at 3.87 Å)", "I2": "2 I at 2.88 and 3.27 Å (180° apart) and 4 K at 3.91 Å"}, "lowest_mixture_of_other_formulas": [{"formula": "KI3", "space_group": "Pnma", "share_of_atoms": 0.667, "formation_energy_eV_per_atom": -0.867, "structure_is_by_analogy": true}, {"formula": "KI", "space_group": "Fm-3m", "share_of_atoms": 0.333, "formation_energy_eV_per_atom": -1.693, "structure_is_from": "the Materials Project"}], "energy_above_that_mixture_meV_per_atom": 38}, "notes_on_the_results": {"notes": ["DFT reaches this structure both by itself and after a learned potential has taken the relaxation's first steps. No distortion of lower symmetry was looked for, except any that an order of spins or orbitals brings, so the crystal may be unstable against one.", "Another structure of this formula, one built by analogy with a form of KIBr, in space group C2/m, lies 11 meV per atom below the crystal. That structure has a formation energy of −1.115 eV per atom and 45.8 Å³ per atom, and is listed with 6 atoms in its primitive cell. On its own mesh of k-points, that structure's gap is 2.0 eV in r²SCAN+rVV10.", "No moments survive from a start with parallel spins.", "The band gap is indirect, from a point near k = (0.17, 0.17, 1) to the zone-boundary point k = (0, 0, 1). The least direct gap lies at a point near k = (0.11, 0.11, 1). Here k is in the reciprocal axes of the conventional cell."], "on_the_method": {"known_error": "On compounds with a large volume per atom in our tests, it missed measured formation enthalpies by 0.06 eV per atom and volumes by 1.7% on average. Its competing phases and elements may have used any of our builds. Put on one zero, their energies agreed within 0.13 meV per atom in nine of ten, but about one magnetic run in fifty ended in another state."}}, "run_times": {"relaxation_and_ground_state": ["Our DFT code, r²SCAN+rVV10 single point, 3 runs (6 atoms): from 7 s (25 k-points) to 19 s (49 k-points, spin-polarised) on 4 vCPUs (Intel Xeon), summing to 44 s.", "Our DFT code, r²SCAN+rVV10 relaxation, 4 runs (6 atoms): from 14 s (25 k-points, 6 steps) to 37 s (144 k-points, 6 steps) on 4 vCPUs (Intel Xeon), summing to 93 s.", "Our DFT code, r²SCAN+rVV10 single point with band energies, 2 runs (6 atoms, 49 k-points): 8 s (bands at 21 k-points) and 20 s (bands at 50 k-points) on 4 vCPUs (Intel Xeon).", "Our DFT code, r²SCAN+rVV10+SOC single point with band energies (6 atoms, 25 k-points, bands at 11 k-points): 25 s on 4 vCPUs (Intel Xeon).", "Our DFT code, r²SCAN+rVV10+SOC single point with band energies (6 atoms, 25 k-points, with a search for the band edges over many further k-points): 9 s on 16 vCPUs (Intel Xeon).", "Together these used 15 vCPU-minutes."]}}